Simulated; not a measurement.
{"formula": "KTl2VCl6", "space_group": "R-3", "property": "Bader charges", "method": {"name": "r²SCAN+U+rVV10 (U = 1 eV on V), with Bader's analysis of the density", "program": "our DFT code", "known_error": "In our tests on over 100 crystals, our DFT code's and VASP's mean charges of an element differed by 0.01 e in the median, and by about 0.3 e at most, in perchlorates, where our DFT code's match a calculation with all the electrons."}, "notes": ["A Bader charge is not an oxidation state: in a salt it's usually smaller, and in an alloy it also counts how the atoms share the space.", "Our own script averages the atoms' charges, and gives any maximum of the density on a bond between two like atoms of a non-metal or metalloid to those atoms.", "The values leave out spin–orbit coupling.", "The remaining notes are on the crystal's structure and ground state.", "In our tests on five chlorides and bromides, the gap in r²SCAN with a U was up to 1.5 eV too narrow.", "r²SCAN+U+rVV10 can choose the wrong magnetic order, or give one to a crystal that really has none."], "caution": "The crystal's structure or ground state is in some doubt; see the notes after the results.", "values": {"mean_charges_e": {"K": 0.85, "Tl": 0.77, "V": 1.8, "Cl": -0.7}, "mean_basin_volumes_Å3": {"K": 20.2, "Tl": 33.3, "V": 9.3, "Cl": 30.6}}, "structure": {"cell": {"a": 7.691, "c": 16.364}, "sites": [["K", "3a", 0, 0, 0], ["Tl", "6c", 0, 0, 0.2582], ["V", "3b", 0, 0, 0.5], ["Cl", "18f", 0.052, 0.2762, 0.584]], "relaxed_in": "r²SCAN+U+rVV10 (U = 1 eV on V)", "starting_structure": "a calculated one from the Alexandria database"}, "ground_state": {"method": "r²SCAN+U+rVV10", "program": "our DFT code", "energy_above_hull_meV_per_atom": 20, "magnetic_order": "ferromagnetic", "kind_of_order_is_decided_in_this_method": false}, "notes_on_the_results": {"notes": ["The remaining notes are on the crystal's structure and ground state.", "The magnetic order is undecided, since the lowest states are too close to rank with confidence. The spins lie 7.0 Å or more apart and hardly couple, so they would be paramagnetic at all but the lowest temperatures.", "The gap depends on the order: in r²SCAN+U+rVV10 and on the same k-points, another state, with opposed spins and no net moment, has a gap that is 0.12 eV wider."]}, "run_times": {"this_property": ["Our DFT code, r²SCAN+U+rVV10 single point with Bader charges (10 atoms, 6×6×6 k-mesh, spin-polarised): 25 s on 16 vCPUs (Intel Xeon)."]}}